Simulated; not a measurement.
{"material": "amorphous Si₆₂Ca₃₈ oxynitride with 9% N", "family": "silicate glasses and oxynitrides", "design": {"base": "Si", "second": "Ca", "second_percent": 38, "third": null, "third_percent": 0, "fourth": null, "fourth_percent": 0, "nitrogen": 9}, "nominal_atomic_percent": {"Ca": 14.9, "N": 5.47, "O": 55.32, "Si": 24.31}, "method": "One cell of this glass, which learned potentials quenched from the melt and DFT then relaxed. One cell's values scatter about the glass's. Springs kept the hot anions from pairing. So fast a quench leaves more disorder than a real glass has, and the composition may really crystallise or unmix. VASP then calculated the cells in r²SCAN+rVV10 at one k-point, without spin. A cell counts as relaxed if no force is over 0.15 eV/Å. A learned potential proposes how the ions follow a strain or a field, and directions in which it slides are pinned. That can leave one cell's modulus a fifth too high. The moduli are Voigt's averages, an upper bound. Neighbours are counted within 1.32 times the cation's usual distance to its three nearest anions, and their means are over the cations. The mean bond length averages each kind of bond's median. The formation energy is from the elements' crystals and molecules, whose runs had their own cutoff and k-meshes, with no correction. The electrons' responses are plain r²SCAN's. The spectrum is of independent electrons on a finer mesh, with the empty bands raised by HSE06's shift. Tauc's line is fitted where α is 30,000 to 200,000 per cm, and no gap is given where it ends well below the cells' lowest transitions. The index is at 633 nm, from ε∞ in a finite field, with that spectrum's dispersion.", "check_against_measurements": {"summary": "Against measurements on dense films and bulk glasses of oxides and oxynitrides, this method's mean error, and its root-mean-square error in a change, were: density 1% low and 5% (45 cases); Young's modulus 18% low and 21% (29 cases); index 1% high and 3% (34 cases); dielectric constant κ 3% low and 37% (76 cases); Tauc gap 13% low and 23% (31 cases, and 1 with no value). Over amorphous materials of all sorts, they were 1% high and 2% for 50 bond lengths, and 1% high and 13% for 53 coordination numbers. No formation energy or thermal conductivity was compared.", "properties": {"density": {"bar": "met", "least_change_taken_as_resolved": "12%"}, "Young's modulus": {"bar": "missed, with an error in a change of 21% (23% among films), against a bar of 11% and 64% for predicting no change", "least_change_taken_as_resolved": "26%"}, "refractive index": {"bar": "missed, with an error in a change of 4.1% among films, against a bar of 3.5% and 19% for predicting no change", "least_change_taken_as_resolved": "7%"}, "dielectric constant κ": {"bar": "missed, with an error in a change of 37% (45% among films), against a bar of 15% and 90% for predicting no change", "least_change_taken_as_resolved": "45%"}, "Tauc gap": {"bar": "missed, with an error in a change of 23%, against a bar of 9% and 39% for predicting no change", "least_change_taken_as_resolved": "26%"}, "mean bond length": {"bar": "missed, with an error in a change of 2.7% among films, against a bar of 2% and 22% for predicting no change", "least_change_taken_as_resolved": "4%"}, "mean coordination number": {"bar": "missed, with an error in a change of 13% (15% among films), against a bar of 10% and 69% for predicting no change", "least_change_taken_as_resolved": "17%"}}}, "atoms_in_the_cell": {"Ca": 15, "N": 6, "O": 56, "Si": 25}, "density_g_per_cm3": 2.855, "youngs_modulus_gpa": 83.304, "mean_coordination": 4.85, "mean_bond_length_angstrom": 2.009, "formation_energy_ev_per_atom": -2.948, "static_dielectric_constant": 8.452, "refractive_index": 1.671, "tauc_gap_ev": 6.15, "bulk_modulus_gpa": 61.379, "shear_modulus_gpa": 32.699, "electronic_dielectric_constant": 2.744, "hse06_gap_between_levels_at_gamma_ev": 5.144, "failures": [], "structure_from_the_learned_potential": {"cubic_cell_side_angstrom": 11.011, "positions_angstrom": {"Ca": [[10.639, 0.056, 5.016], [0.1, 3.87, 0.332], [6.428, 10.805, 4.477], [8.365, 0.01, 7.59], [8.923, 5.501, 3.045], [9.316, 0.192, 1.064], [9.776, 7.825, 5.845], [6.23, 7.424, 1.88], [3.468, 8.713, 7.614], [6.402, 8.209, 9.424], [1.01, 7.816, 2.652], [1.421, 1.115, 2.212], [5.16, 4.496, 9.344], [1.942, 9.36, 10.687], [6.983, 2.901, 1.753]], "N": [[5.482, 0.536, 10.72], [4.011, 1.569, 8.457], [0.742, 5.256, 9.538], [10.203, 7.708, 9.858], [4.775, 9.384, 1.524], [7.095, 5.856, 8.783]], "O": [[5.711, 8.12, 7.321], [3.896, 1.779, 5.112], [9.701, 3.596, 2.066], [1.416, 8.676, 8.597], [2.809, 3.959, 8.318], [7.629, 10.318, 9.706], [6.746, 5.04, 2.8], [1.808, 2.258, 6.564], [4.282, 9.244, 9.8], [7.981, 6.926, 0.241], [2.014, 9.905, 1.999], [9.628, 6.155, 7.715], [7.858, 1.54, 0.252], [1.631, 6.205, 7.251], [7.964, 10.245, 2.855], [6.819, 4.4, 0.013], [0.544, 2.892, 4.094], [3.366, 5.104, 0.409], [10.724, 3.729, 6.397], [9.786, 1.398, 8.781], [9.536, 8.894, 1.313], [10.993, 10.357, 9.863], [5.605, 2.852, 6.72], [4.466, 6.21, 3.153], [9.053, 3.507, 4.446], [9.159, 1.529, 6.057], [3.363, 6.815, 5.587], [6.33, 2.054, 4.086], [4.97, 4.233, 4.731], [4.057, 10.76, 3.664], [8.176, 7.569, 3.193], [0.728, 6.829, 4.795], [6.737, 1.724, 8.795], [10.393, 6.483, 1.436], [2.022, 3.147, 1.521], [3.269, 10.337, 6.198], [10.076, 9.357, 7.476], [3.333, 6.328, 9.227], [0.043, 1.481, 0.229], [5.16, 6.882, 10.957], [4.071, 2.827, 10.821], [8.198, 4.09, 6.872], [3.138, 0.266, 10.973], [9.319, 5.089, 10.131], [5.644, 7.933, 4.704], [6.083, 0.259, 6.749], [2.058, 4.559, 5.295], [10.07, 1.167, 3.046], [1.453, 1.662, 9.085], [7.609, 6.592, 6.155], [3.205, 8.332, 3.552], [10.241, 9.093, 3.883], [7.74, 9.158, 5.781], [4.611, 3.674, 2.206], [1.663, 0.46, 4.385], [2.458, 7.475, 0.63]], "Si": [[0.008, 1.047, 9.671], [5.247, 4.77, 3.253], [6.665, 7.999, 6.061], [9.225, 3.121, 6.068], [10.349, 6.056, 9.224], [9.588, 7.482, 0.453], [3.147, 0.312, 4.977], [5.583, 1.483, 7.619], [8.054, 5.618, 7.433], [4.194, 7.325, 4.319], [1.06, 3.33, 5.581], [2.491, 2.343, 8.043], [7.727, 5.481, 10.312], [3.573, 6.629, 10.893], [4.101, 1.343, 10.165], [5.259, 2.665, 5.112], [7.048, 0.758, 10.129], [3.514, 9.648, 2.584], [8.912, 8.968, 2.944], [4.57, 10.171, 0.085], [10.884, 9.022, 8.832], [1.861, 6.118, 5.665], [3.429, 3.67, 1.072], [10.064, 2.738, 3.37], [2.068, 5.432, 8.615]]}}, "structure_relaxed_by_dft": {"cubic_cell_side_angstrom": 10.992, "positions_angstrom": {"Ca": [[10.644, 0.05, 5.036], [0.078, 3.879, 0.345], [6.441, 10.799, 4.445], [8.347, 10.989, 7.567], [8.92, 5.487, 3.066], [9.299, 0.17, 1.046], [9.767, 7.81, 5.827], [6.235, 7.419, 1.889], [3.469, 8.711, 7.608], [6.392, 8.203, 9.413], [1.003, 7.807, 2.645], [1.399, 1.11, 2.183], [5.152, 4.481, 9.308], [1.935, 9.347, 10.673], [6.999, 2.902, 1.751]], "N": [[5.472, 0.541, 10.701], [4.006, 1.566, 8.438], [0.741, 5.23, 9.527], [10.185, 7.688, 9.841], [4.767, 9.367, 1.528], [7.078, 5.859, 8.769]], "O": [[5.712, 8.122, 7.304], [3.895, 1.791, 5.11], [9.638, 3.568, 2.061], [1.415, 8.671, 8.578], [2.813, 3.952, 8.294], [7.624, 10.294, 9.701], [6.743, 5.05, 2.786], [1.796, 2.236, 6.55], [4.273, 9.226, 9.785], [7.965, 6.915, 0.254], [2.008, 9.892, 1.996], [9.615, 6.144, 7.694], [7.854, 1.538, 0.258], [1.619, 6.192, 7.238], [7.938, 10.211, 2.814], [6.793, 4.38, 0.003], [0.52, 2.888, 4.08], [3.371, 5.098, 0.399], [10.703, 3.717, 6.393], [9.763, 1.39, 8.75], [9.558, 8.863, 1.325], [10.962, 10.337, 9.856], [5.605, 2.857, 6.716], [4.449, 6.204, 3.135], [9.022, 3.5, 4.449], [9.141, 1.511, 6.041], [3.362, 6.792, 5.579], [6.33, 2.066, 4.074], [4.974, 4.246, 4.729], [4.062, 10.745, 3.671], [8.18, 7.548, 3.203], [0.72, 6.803, 4.778], [6.728, 1.717, 8.78], [10.382, 6.442, 1.434], [2.005, 3.156, 1.529], [3.232, 10.333, 6.199], [10.051, 9.338, 7.461], [3.336, 6.321, 9.205], [0.028, 1.488, 0.228], [5.169, 6.874, 10.942], [4.045, 2.823, 10.796], [8.176, 4.076, 6.877], [3.127, 0.266, 10.966], [9.293, 5.084, 10.117], [5.639, 7.925, 4.683], [6.075, 0.26, 6.723], [2.061, 4.535, 5.283], [10.037, 1.14, 3.05], [1.455, 1.657, 9.078], [7.601, 6.584, 6.136], [3.189, 8.325, 3.556], [10.232, 9.091, 3.886], [7.74, 9.153, 5.748], [4.608, 3.666, 2.2], [1.664, 0.485, 4.358], [2.456, 7.465, 0.63]], "Si": [[0.002, 1.047, 9.651], [5.243, 4.769, 3.241], [6.661, 7.993, 6.035], [9.201, 3.108, 6.07], [10.336, 6.037, 9.205], [9.582, 7.454, 0.455], [3.14, 0.327, 4.968], [5.575, 1.481, 7.605], [8.037, 5.611, 7.422], [4.183, 7.314, 4.308], [1.053, 3.311, 5.567], [2.487, 2.336, 8.025], [7.702, 5.476, 10.298], [3.579, 6.625, 10.872], [4.088, 1.34, 10.148], [5.26, 2.676, 5.108], [7.039, 0.76, 10.116], [3.51, 9.637, 2.587], [8.909, 8.951, 2.944], [4.566, 10.157, 0.093], [10.858, 9.005, 8.821], [1.858, 6.097, 5.654], [3.418, 3.669, 1.072], [10.016, 2.713, 3.37], [2.066, 5.42, 8.601]]}}, "run_times": ["melt and quench on the learned potential PET-MAD-S 1.6 (with VASP's single points, to correct its pressure), 6 runs (97 to 102 atoms): 5,430 to 7,553 s each on 4 vCPUs (AMD EPYC).", "r²SCAN+rVV10 relaxation in VASP, 6 runs (97 to 102 atoms): 264 to 732 s each on 16 vCPUs (AMD EPYC, Intel Xeon).", "r²SCAN response to a field in VASP, 4 runs (97 to 102 atoms): 1,170 to 1,928 s each on 16 vCPUs (AMD EPYC, Intel Xeon).", "r²SCAN+rVV10 force constants in VASP, 4 runs (97 to 102 atoms): 440 to 842 s each on 16 vCPUs (AMD EPYC, Intel Xeon).", "r²SCAN+rVV10 elastic constants in VASP, 6 runs (97 to 102 atoms): 867 to 1,200 s each on 16 vCPUs (AMD EPYC, Intel Xeon).", "HSE06 levels in VASP, 4 runs (97 to 102 atoms): 160 to 276 s each on 16 vCPUs (AMD EPYC, Intel Xeon).", "r²SCAN optical spectrum in VASP, 4 runs (97 to 102 atoms): 776 to 939 s each on 16 vCPUs (AMD EPYC)."]}